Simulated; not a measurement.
{"formula": "Na2Te2O5", "space_group": "C2/c", "property": "surface energy and band edges", "of": {"face": "(0 0 1)", "termination": "O, with Te at 0.08 Å, Na at 0.49 Å, 2 O at 0.94 Å, O at 1.11 Å, Te at 1.33 Å, Na at 1.60 Å, 2 O at 2.02 Å, Na at 2.44 Å, Te at 2.70 Å, O at 2.92 Å, 2 O at 3.09 Å, Na at 3.55 Å, Te at 3.95 Å, O at 4.03 Å and TeO at 4.79 Å beneath it as cut"}, "method": {"name": "r²SCAN on a slab, with HSE06 for the band edges that are marked so", "program": "dft", "known_error": "In our tests on ten faces, ionisation energies were on average 0.4 eV off in HSE06 and 0.8 in r²SCAN, and up to 1.1 and 1.7 too low (MgO), and seven faces' affinities 0.3 and 0.4 eV off on average, and up to 0.9 and 1.2; the surface energy is untested."}, "notes": ["The cut breaks 7.0 Na–O (2.36 to 2.46 Å) and 3.5 Te–O (2.20 Å) bonds per nm², for the two new faces together.", "The slab is bare and stoichiometric. A learned potential (PET-OMat) chose its cut and starting positions, from which r²SCAN relaxed it, with its middle held. A reconstruction may have been missed.", "The values leave out spin–orbit coupling.", "The remaining notes are on the crystal's structure and ground state.", "The gap in r²SCAN is typically 20 to 30% too narrow, by our tests."], "structure": {"cell": {"a": 23.513, "b": 4.894, "c": 9.741, "beta": 102.63}, "sites": [["Na", "8f", 0.0511, 0.0174, 0.4111], ["Na", "8f", 0.1709, 0.0068, 0.706], ["Te", "8f", 0.06, 0.4954, 0.1779], ["Te", "8f", 0.1896, 0.4114, 0.4537], ["O", "8f", 0.046, 0.47, 0.861], ["O", "8f", 0.0523, 0.1194, 0.1549], ["O", "8f", 0.1459, 0.4958, 0.248], ["O", "8f", 0.1475, 0.0989, 0.4621], ["O", "8f", 0.2469, 0.252, 0.3654]], "relaxed_in": "r²SCAN", "starting_structure": "a measured one from the Crystallography Open Database", "slab": {"atoms": 108, "thickness_A": 28.5, "surface_cell": {"a": 4.89, "b": 12.01, "gamma": 78.2}}}, "values": {"surface_energy_J_per_m2": 0.28, "ionisation_energy_eV": 5.49, "electron_affinity_eV": 2.11, "ionisation_energy_hse06_eV": 5.93, "electron_affinity_hse06_eV": 1.84, "gap_at_face_eV": 3.37, "tensile_surface_stress_averaged_over_directions_N_per_m": 0.3, "outer_atoms_move_out_from_slab_middle_A": {"O": -0.2}}, "ground_state": {"method": "r²SCAN", "program": "dft", "energy_above_hull_meV_per_atom": 0, "magnetic_order": "none"}, "run_times": {"this_property": ["The learned potential PET-OMat, first guess at the structure, which DFT may not use (36 atoms): 12 s on 4 vCPUs (AMD EPYC).", "The learned potential PET-OMat, screening and relaxations of candidate slabs, 4 runs: from 79 s (at most 128 atoms, 1 face) to 14 min (at most 128 atoms, 12 faces) on 16 vCPUs, summing to 22 min.", "r²SCAN relaxation in a fixed cell, 5 runs (cell with vacuum): from 25 s (36 atoms, 8 k-points, 7 steps) to 1.9 min (108 atoms, 8 k-points, 3 steps) on 16 vCPUs (Intel Xeon), summing to 5.7 min.", "r²SCAN single point, 7 runs: from 11 s (36 atoms, 15 k-points, cell with vacuum) to 66 s (108 atoms, 10 k-points, cell with vacuum) on 16 vCPUs, summing to 3.9 min.", "r²SCAN single point, 3 runs (36 atoms): from 25 s (30 k-points) to 66 s (36 k-points) on 4 vCPUs (Intel Xeon), summing to 2.3 min.", "r²SCAN single point with band energies, 2 runs (cell with vacuum): 35 s (72 atoms, 15 k-points, bands at 18 k-points) and 2.7 min (108 atoms, 10 k-points, bands at 22 k-points) on 16 vCPUs.", "r²SCAN single point with band energies, 2 runs (36 atoms, bands at 1 k-point): 27 s (10 k-points) and 27 s (15 k-points) on 4 vCPUs (Intel Xeon).", "HSE06 single point with band energies (36 atoms, 10 k-points, bands at 4 k-points): 51 s on 16 vCPUs (Intel Xeon).", "HSE06 single point, 2 runs (cell with vacuum): 2.1 min (36 atoms, 6 k-points) and 3.0 min (72 atoms, 3 k-points) on 16 vCPUs (Intel Xeon).", "Together these used 11 vCPU-hours.", "These runs were for 3 cuts of its faces together."]}}